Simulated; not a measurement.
{"formula": "Cu7In", "space_group": "Fm-3m", "property": "relaxed structure and formation energy", "method": {"name": "r²SCAN", "program": "dft", "known_error": "On alloys and other crystals with few anions or none in our tests, it missed measured formation enthalpies by 0.05 eV per atom and volumes by 1.5% on average. Its competing phases and elements may have used any of our builds. Put on one zero, their energies agreed within 0.13 meV per atom in nine of ten, but about one magnetic run in fifty ended in another state."}, "notes": ["A learned potential took the relaxation's first steps, and DFT finished it. No distortion of lower symmetry was looked for, except any that an order of spins or orbitals brings, so the crystal may be unstable against one.", "The hull is built from a list of measured and predicted phases of these elements, in the same method. Most of those were relaxed by a learned potential and then loosely by DFT, which in a few left the potential's cell as it was.", "In our tests the cohesive energies of 22 transition metals missed by 0.4 eV per atom on average, and a compound carries its elements' errors in proportion.", "The states at the Fermi level are averaged over about 0.1 eV.", "A label such as Cu1 counts that element's sites, in the structure's order.", "The formation energy is relative to fcc Cu and tetragonal In.", "Our list of phases has no other structure of this formula, so none was compared."], "values": {"formation_energy_eV_per_atom": 0.041, "energy_above_hull_meV_per_atom": 57, "cohesive_energy_eV_per_atom": 3.67, "band_gap_eV": 0.0, "states_at_fermi_level_per_eV_per_atom": 0.28, "unenhanced_sommerfeld_coefficient_mJ_per_K2_per_mol_of_atoms": 0.66, "density_g_per_cm3": 9.16, "volume_Å3_per_atom": 12.68, "magnetic_order": "none", "dimensions_of_bonding": 3, "is_polar": false, "nearest_neighbours_Å": {"Cu–Cu": 2.62, "Cu–In": 2.62}, "neighbours": {"Cu1": "12 Cu at 2.62 Å [cuboctahedron]", "Cu2": "10 Cu at 2.62 Å and 2 In at 2.62 Å [cuboctahedron]", "In": "12 Cu at 2.62 Å [cuboctahedron]"}, "lowest_mixture_of_other_formulas": [{"formula": "Cu", "share_of_atoms": 0.583}, {"formula": "Cu7In3", "space_group": "P-1", "share_of_atoms": 0.417, "formation_energy_eV_per_atom": -0.038, "structure_is_from": "the Materials Project"}], "energy_above_that_mixture_meV_per_atom": 57}, "structure": {"cell": {"a": 7.404}, "sites": [["Cu", "4a", 0, 0, 0], ["Cu", "24d", 0, 0.25, 0.25], ["In", "4b", 0.5, 0.5, 0.5]], "relaxed_in": "r²SCAN", "before_relaxation": {"source": "a calculated one from the Alexandria database", "space_group": "Fm-3m", "cell": {"a": 7.503}, "sites": [["Cu", "4a", 0, 0, 0], ["Cu", "24d", 0, 0.25, 0.25], ["In", "4b", 0.5, 0.5, 0.5]]}}, "notes_on_the_results": {"notes": ["The relaxed crystal is itself among the listed phases, one from Alexandria.", "No lower state came from starting with parallel spins."]}, "run_times": {"relaxation_and_ground_state": ["The learned potential PET-MAD, first guess at the structure, which DFT may not use (8 atoms): 13 s on 4 vCPUs (AMD EPYC).", "r²SCAN single point, 5 runs (8 atoms): from 5 s (7×7×7 k-mesh, spin-polarised, light settings) to 9 s (5×5×5 k-mesh, spin-polarised) on 4 vCPUs (Intel Xeon), summing to 30 s.", "r²SCAN relaxation (8 atoms, 7×7×7 k-mesh, 5 steps): 7 s on 4 vCPUs (Intel Xeon Platinum 8488C).", "r²SCAN single point with band energies (8 atoms, 432 k-points, bands at 83 k-points): 5 s on 4 vCPUs (AMD EPYC 9R45).", "Together these used 3.7 vCPU-minutes."]}}